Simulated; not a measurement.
{"formula": "Na14Cd2O9", "space_group": "P-3", "property": "point defect", "of": {"defect": "F on O's site", "site": ["O", "1a", 0, 0, 0]}, "method": {"name": "HSE06 supercell at one k-point, with the atoms held where r²SCAN left them after a search in PBEsol, and corrected for its size", "program": "VASP 6.6.1, with our DFT code for the band gap and the permittivities, and pydefect 0.10.1 for the correction"}, "notes": ["Charges from +1 to −1 were calculated, in a supercell of 75 atoms whose images lie 11.5 Å apart. There, at one mean-value k-point, away from Γ, VASP relaxed twelve defect structures with PBEsol, and then, with r²SCAN, the best at each charge that the defect held. A relaxation stops, often at its first step in the second functional, once it is predicted to gain under 4 meV more in the first or 8 meV in the second, and that gain is counted. One that runs out of steps may have up to 50 meV left. The size correction (after Kumagai and Oba) uses a static permittivity of 6.6 to 7.7 by axis. Of three sites it is on the one that is lowest at a charge of +1, by 0.29 and 0.34 eV in PBEsol. Its other charges were started only there, and on another site its levels may differ.", "Only the nearest neighbours are listed, so longer bonds may be left out.", "The remaining notes are on the crystal's structure and ground state.", "The gap of an oxide of Zn, Cd, In or tetravalent Sn in r²SCAN is often half the real one."], "caution": "Some of these results are doubtful; see the notes after them.", "values": {"host_band_gap_eV": 2.89, "stable_charges": [1, 0], "transition_levels": [{"charges": "+1/0", "above_valence_band_eV": 2.79, "below_conduction_band_eV": 0.09, "kind": "shallow donor"}]}, "structure": {"cell": {"a": 6.728, "c": 9.374}, "sites": [["Na", "2c", 0, 0, 0.2539], ["Na", "6g", 0.0411, 0.3583, 0.0922], ["Na", "6g", 0.0609, 0.6867, 0.4094], ["Cd", "2d", "1/3", "2/3", 0.7403], ["O", "1a", 0, 0, 0], ["O", "2d", "1/3", "2/3", 0.9753], ["O", "6g", 0.0388, 0.6947, 0.6598]], "relaxed_in": "r²SCAN", "starting_structure": "a calculated one from the Materials Project"}, "ground_state": {"method": "r²SCAN", "program": "our DFT code", "energy_above_hull_meV_per_atom": 2, "magnetic_order": "none"}, "notes_on_the_results": {"notes": ["VASP then ran HSE06 on two of the defect's structures and on the perfect cell, with the atoms held. Those are the states that were stable in r²SCAN or might become so, and the hybrid hasn't tested any other charge. The valence-band top is the perfect cell's highest level, moved by r²SCAN's step from its k-point to the true top, and the gap of 2.9 eV is HSE06's by our DFT code.", "As the Fermi level rises through the gap, the defect's charge goes from +1 to 0. (+1/0) is shallow: no deeper state of its electron was found, and a hydrogen-like model with a calculated band mass of 0.36 free-electron masses binds it by roughly 0.091 eV. No negative state was found to be stable in the gap.", "Counting from the valence-band top, the study from r²SCAN's energies, in the same gap, has (+1/0) shallow, about 0.091 eV from the conduction-band bottom by a hydrogen-like model.", "At a charge of +1, it has 8 Na at 2.49 to 2.64 Å, where O had 8 Na at 2.38 to 2.44 Å.", "In HSE06 some of the charge is in a band at a charge of 0, so that state is left out.", "At a charge of −1 the extra electrons spread widely from each of the search's usual starting structures that settled in PBEsol, whose conduction band lies too low. So four distorted starting structures were relaxed again at a k-point where that band lies 0.67 eV higher. None gave a settled structure with those electrons localised in the gap. A DX centre isn't ruled out.", "These further numbers aren't settled. A state at a charge of 0 isn't counted, since some of the charge is in a band. If it is counted, then by HSE06's own states, at +1 and 0, (+1/0) lies 0.17 eV inside the conduction band. The energy of so spread an electron depends on the cell. At its one k-point, the perfect crystal's lowest empty level lies 0.61 eV above the conduction-band bottom, and the electron gains up to 0.12 eV by exchange with itself.", "A shallow level's depth isn't the hybrid's own, since the model takes its mass and permittivity from the study in r²SCAN. HSE06 often makes so wide a gap too narrow, by a few tenths of an eV or, in the widest, by over 2 eV, so levels may lie further from one edge or both than is given, and one just inside the true gap may be missed."], "on_the_method": {"known_error": "Twenty donors' levels were 0.13 eV from measured ones on average, but the eight deeper than 0.1 eV were 0.3 off and the worst 1.2."}}, "run_times": {"this_property": ["Our DFT code, r²SCAN single point (25 atoms, 24 k-points): 13 s on 4 vCPUs (AMD EPYC).", "Our DFT code, HSE06 single point (25 atoms, 24 k-points): 55 s on 16 vCPUs (AMD EPYC).", "Our DFT code, r²SCAN single point with band energies (25 atoms, 48 k-points, bands at 4 k-points): 16 s on 4 vCPUs (AMD EPYC).", "Our DFT code, r²SCAN DFPT Γ-point phonons, permittivity and Born charges with their ground state (25 atoms, 48 k-points, further k-points of its own for the field's response): 73 s on 16 vCPUs (AMD EPYC).", "pydefect, finite-size charge corrections, 12 runs: 2 to 3 s each on 4 vCPUs, summing to 34 s.", "Its runs, timed or not, include those on the perfect crystal, and the semilocal search for the defect's structures."]}}